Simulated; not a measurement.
{"defect": "a vacancy of O", "place": "8.5 Å from the electrode's outer plane at interface 1, in the amorphous SiO₂", "stack": "amorphous SiO₂ between TiN(001) electrodes with 1.7 more O per nm²", "series": ["A vacancy of O, in a stack of amorphous SiO₂ between TiN(001) electrodes with 1.7 more O per nm², by its depth"], "model": "The clean cell has 266 atoms and an area of 116 Å², with sides of 10.8 and 10.8 Å. It repeats the electrode and the oxide with no vacuum, so it's a shorted capacitor with two interfaces, whose outer planes of metal are 20.8 Å apart. The electrode is 5 atomic planes of rock-salt TiN(001). It has r²SCAN's lattice. The oxide has 2 O atoms beyond its formula for each interface. The learned potential PET-MAD melted the oxide and cooled it over 19 ps to its bulk's density, with springs that kept the electrode whole, the silica fully bonded and the layers from mixing. r²SCAN took the lowest of 2 such stacks, tried 14 local disturbances on it (none of the last round lowered it by over 0.06 eV), and relaxed its atoms and period. It is one model, and a real interface has many structures. A barrier comes from a straight line through the oxide's inner potentials, extended towards the metal, though in a glass they can bend. ", "method": "Plane-wave PAW DFT, with waves that fade out about a cutoff of 510 eV and end at 561, a shifted 2×2×1 k-mesh and 0.2 eV of Gaussian smearing, extrapolated to none. The meta-GGA r²SCAN and the screened hybrid HSE06 each relaxed all the atoms, and the meta-GGA LAK is a single point on r²SCAN's structures. Each functional's last run had a search for lower electronic states, and a free spin unless a note says otherwise. A hybrid gives the oxide the widest gap of these, and is the least suited to the metal. The learned potential PET-MAD relaxed 15 starts at this site. r²SCAN relaxed 4 of the resulting forms and the unrelaxed site, and then the lowest with its ions moved as for a higher and a lower charge. HSE06 began from r²SCAN's lowest, from any near rival of another charge, from the unrelaxed site, and with those moves if a level lay near the Fermi level. Before r²SCAN's lowest form was chosen, another learned potential relaxed 64 distortions of the best so far, which gave no new form to try. The lattice is the clean stack's. Every formation energy includes r²SCAN's step to a 4×4×1 mesh, which is −0.00 eV. The oxide's band edges are its bulk's in the same functional, lined up by the potential at its inner atoms. A glass's lie in the tails of its bands. The cell is neutral, so any charge on the defect comes from the electrodes, whose Fermi level sets it. Every value is for this cell's 8.6 × 10¹³ defects per cm², with no correction to a lone defect. Inside the oxide that density favours smaller charges, lowers a positive defect's levels and raises a negative one's. No value has vibrations or temperature.", "known_errors": "Against 10 measured barriers for electrons, in stacks with stoichiometric interfaces, HSE06 was 1.34 eV off on average (42% of their size), mostly too low. That failed our check, as it did no better between like cases than predicting no change. Against 8 measured barriers for electrons, in stacks with oxidised interfaces, HSE06 was 0.80 eV off on average (25% of their size), mostly too low. That failed our check, as it did no better between like cases than predicting no change. A defect's shift of the barrier had the measured sign in 9 of 9 cases in HSE06, as a median over sites, though 7 of those medians were under 0.1 eV. No formation energy or size of a shift was checked. Where this model's barriers differ from a real gate's, a defect inside the oxide can take another charge there, and its energy differs by about its charge times that. In r²SCAN, doubling the cell's area (at one k-point) lowered the formation energies of charged defects inside the oxide by 0.07 to 0.21 eV in HfO₂ (four cases, averaging 3.5% of their mean size) and by 0.4 to 0.5 eV in SiO₂ (three, 23%). It moved two in amorphous Al₂O₃ by −0.1 and +0.7 eV, the second of which had rebuilt the small cell's glass, and two at an interface by up to 0.06 eV. A harder search, from other random starts, agreed within 0.02 eV in 22 of 23 sampled cases, and lowered one O vacancy in a glass by 1.4 eV (23%). Both used only PET-MAD. Further starts from another learned potential lowered 5 of 50 cases by over 0.1 eV, by a median of 0.4 eV (19%) and up to 4.8, and the method says whether this case had those. No search annealed, so a lower form can still be missed, above all in a glass.", "conventions": "A formation energy exchanges atoms with O₂ molecules. Edges and peaks count from the Fermi level, and the near atoms' places from the defect, with z rising through the oxide from interface 1 to 2. The barrier runs from the Fermi level to the oxide's conduction edge, and HSE06's is for its own relaxed stack. The bands' shift fades towards a far electrode because the two are shorted. A peak is one in the density of Kohn–Sham states on the oxide's atoms near the defect, between −5 and +2.8 eV, and isn't a charge transition level. An orbital of both spins that lay wholly on those atoms would count as two states. The defect's charge state counts from the clean site, and is inferred from the count of electrons, the spin and the electrode's gain of Bader electrons, where those agree. Other charge states are given if they were found within 0.7 eV in r²SCAN, or 0.35 in HSE06. The electrode's gain is a tenth to four fifths of the charge, since the oxide's polarisation offsets part of it, and its outer layer can take part. The energy of moving this site's O atom elsewhere is the vacancy's formation energy plus that of the O in its new place, in a separate cell with r²SCAN's structure, so the two don't interact. A negative scavenging energy means that the electrode's interior would take it. An O that is added at the interface often takes another's site and pushes that one along it or into the oxide, so its energy depends on this model's structure.", "the_site_in_the_clean_stack_in_r²SCAN": [{"atom": "O227", "bonds_angstrom": ["Si 1.62", "Si 1.63"], "bader_charge": -1.68}], "formation_energy_eV": {"HSE06": 5.35, "LAK": 5.4, "r²SCAN": 5.5}, "inferred_charge_state": {"HSE06": "0", "LAK": "0", "r²SCAN": "0"}, "scavenging_energies_eV": {"on an inner site of the electrode's N, which is pushed towards the interface or into it": {"HSE06": 3.78, "LAK": 3.21, "r²SCAN": 3.62}, "in a vacancy of N that the electrode already has": {"HSE06": 1.21, "LAK": 0.88, "r²SCAN": 0.81}}, "moving_its_O_to_the_nearer_interface_eV": {"HSE06": 1.46, "LAK": 1.41, "r²SCAN": 1.55}, "electron_barrier_of_the_clean_interface_eV": {"HSE06": 2.62, "LAK": 2.2, "r²SCAN": 2.47}, "agreement_of_the_functionals": {"formation_energy": "the same sign in all, with a spread of 0.15 eV, or 3% of its mean size"}, "relaxed_structure": {"HSE06": {"bonds_angstrom": {"Si154": {"O198": 1.63, "O250": 1.63, "O256": 1.64, "Si135": 2.39}, "Si135": {"O206": 1.63, "O247": 1.64, "O226": 1.65, "Si154": 2.39}}, "distances_across_the_vacancy_angstrom": {"Si154–Si135": {"now": 2.39, "clean": 2.94}}, "new_bonds_between_host_atoms_angstrom": {"Si135–Si154": 2.39}, "largest_move_of_a_host_atom_angstrom": {"within 5 Å": 0.35, "beyond": 0.17}, "near_atoms_angstrom": {"Si135": [0.49, -0.24, 1.23], "Si154": [-1.25, 0.67, -0.12], "O247": [1.88, 0.62, 1.07], "O256": [-1.91, -0.25, -1.31], "O206": [0.57, -1.86, 1.33], "O198": [-1.2, 2.23, -0.59], "O250": [-2.21, 0.72, 1.2], "O226": [-0.18, 0.14, 2.68], "Si145": [-1.69, 0.7, 2.74], "Si156": [-1.8, -0.22, -2.92], "O258": [-0.69, 0.95, -3.25], "Si157": [-0.11, -3.33, 1.52], "Si178": [2.66, 1.86, 1.8], "O199": [-0.05, -3.95, 0.03], "O224": [-1.39, -1.63, -3.58], "Si231": [-1.74, 3.59, -1.28], "O245": [-1.66, -3.34, 2.03]}}, "r²SCAN": {"bonds_angstrom": {"Si154": {"O198": 1.63, "O250": 1.63, "O256": 1.64, "Si135": 2.39}, "Si135": {"O206": 1.63, "O247": 1.64, "O226": 1.65, "Si154": 2.39}}, "distances_across_the_vacancy_angstrom": {"Si154–Si135": {"now": 2.39, "clean": 2.94}}, "new_bonds_between_host_atoms_angstrom": {"Si135–Si154": 2.39}, "largest_move_of_a_host_atom_angstrom": {"within 5 Å": 0.35, "beyond": 0.17}}}, "other_minima_without_the_electronic_search": {"r²SCAN": [{"eV_higher": 1.83, "spin_in_the_oxide_muB": 1.0}]}, "electrons": {"HSE06": {"oxide_edges_nearest_the_defect_in_the_clean_stack_eV": {"valence": -4.79, "conduction": 2.68}, "those_edges_as_the_layer_of_defects_shifts_them_eV": {"valence": -4.79, "conduction": 2.68}, "peaks_that_it_adds_in_that_gap": [{"eV": -3.64, "state": "filled", "states_on_the_near_atoms": 1.8, "mostly_on": ["Si154", "Si135", "O250"]}], "bader_electrons_gained_by_the_electrode": -0.01, "bader_charges": {"Si154": 2.49, "Si135": 2.55}, "their_changes_from_the_clean_stack": {"Si154": -0.85, "Si135": -0.79}, "spin_on_the_near_atoms_muB": 0.0, "shift_of_the_oxide's_bands_eV_by_distance_from_that_interface": {"4 Å": -0.01, "8 Å": 0.0, "12 Å": 0.01, "15 Å": 0.01, "17 Å": 0.01}}, "LAK": {"oxide_edges_nearest_the_defect_in_the_clean_stack_eV": {"valence": -3.98, "conduction": 2.24}, "those_edges_as_the_layer_of_defects_shifts_them_eV": {"valence": -3.98, "conduction": 2.24}, "peaks_that_it_adds_in_that_gap": [{"eV": -3.11, "state": "filled", "states_on_the_near_atoms": 1.8, "mostly_on": ["Si154", "Si135", "O250", "O247"]}], "bader_electrons_gained_by_the_electrode": 0.0, "bader_charges": {"Si154": 2.51, "Si135": 2.58}, "their_changes_from_the_clean_stack": {"Si154": -0.88, "Si135": -0.81}, "spin_on_the_near_atoms_muB": 0.0, "shift_of_the_oxide's_bands_eV_by_distance_from_that_interface": {"4 Å": 0.0, "8 Å": 0.0, "12 Å": 0.0, "15 Å": 0.01, "17 Å": 0.01}}, "r²SCAN": {"oxide_edges_nearest_the_defect_in_the_clean_stack_eV": {"valence": -3.85, "conduction": 2.52}, "those_edges_as_the_layer_of_defects_shifts_them_eV": {"valence": -3.85, "conduction": 2.52}, "peaks_that_it_adds_in_that_gap": [{"eV": -2.95, "state": "filled", "states_on_the_near_atoms": 1.8, "mostly_on": ["Si154", "Si135", "O250"]}], "bader_electrons_gained_by_the_electrode": 0.0, "bader_charges": {"Si154": 2.49, "Si135": 2.55}, "their_changes_from_the_clean_stack": {"Si154": -0.87, "Si135": -0.8}, "spin_on_the_near_atoms_muB": 0.0, "shift_of_the_oxide's_bands_eV_by_distance_from_that_interface": {"4 Å": 0.0, "8 Å": 0.0, "12 Å": 0.0, "15 Å": 0.01, "17 Å": 0.01}}}, "run_times": ["search of the defect's forms with the learned potential PET-MAD, 5 runs (265 to 267 atoms): 148 to 428 s each on 16 vCPUs (AMD EPYC, Intel Xeon).", "relaxation with r²SCAN, 21 runs (265 to 267 atoms): 79 to 1,123 s each on 16 vCPUs (AMD EPYC, Intel Xeon).", "single point with r²SCAN, 12 runs (265 to 267 atoms): 327 to 1,598 s each on 16 vCPUs (AMD EPYC, Intel Xeon).", "relaxations with a learned potential, and not DFT, 5 runs (265 to 267 atoms): 9 to 13 s each on one shared H100.", "single point with HSE06, 7 runs (265 to 267 atoms): 189 to 439 s each on one H200.", "relaxation with HSE06, 3 runs (265 to 266 atoms): 31 to 263 s each on one H200.", "single point with LAK, 6 runs (265 to 267 atoms): 733 to 2,024 s each on 16 vCPUs (AMD EPYC, Intel Xeon).", "survey of an interstitial's places with the learned potential PET-MAD, 2 runs (267 atoms): 98 to 137 s each on 16 vCPUs (AMD EPYC, Intel Xeon).", "single point with PBEsol, 5 runs (265 to 267 atoms): 420 to 882 s each on 16 vCPUs (AMD EPYC, Intel Xeon)."]}